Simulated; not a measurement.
{"formula": "Ta4Ni2C", "space_group": "Fd-3m", "property": "phonon spectrum", "method": {"name": "harmonic phonons by finite displacements in r²SCAN", "program": "The DFT code for the forces and phonopy 4.13 for the interpolation, with our own scripts for the force constants and sums", "known_error": "In our tests on crystals that r²SCAN makes metals without moments, the entropy at 298 K was typically 2% from the measured one and at worst 13% too low (13 crystals), the highest optical frequency at Γ, without any longitudinal shift, typically 4% and at worst 14% (14), and the zone's boundary wasn't tested."}, "notes": ["The force constants are from frozen waves at 3 distinct wavevectors, on a superlattice that is at least 16 Å across.", "The electrons are smeared by 0.15 eV, which weakens any anomaly that comes from the Fermi surface.", "The sums over the modes are given whether or not the crystal survives to each temperature, and leave out anharmonicity, thermal expansion and the electrons' part.", "The k-points can move a metal's low modes far: in our tests a denser mesh raised one by half in one metal, and made a large imaginary one real in another.", "An instability that the Fermi surface causes between the calculated wavevectors could be missed, as could a weak one to a uniform strain.", "The Debye temperature is that of a Debye spectrum with the same mean frequency, and can lie far from the usual one, which rests on the sound waves.", "The dispersion's lines are in the reciprocal axes of the conventional cell, and run from Γ up to the wave that doubles the primitive cell. A point with * is interpolated, which is least sure for the lowest branches, and can make a real mode imaginary.", "The values leave out spin–orbit coupling."], "values": {"has_imaginary_modes": false, "highest_frequency_cm-1": 704, "optical_frequencies_at_gamma_cm-1": [61, 61, 98, 98, 98, 99, 99, 99, 99, 99, 101, 101, 101, 104, 104, 112, 112, 112, 121, 121, 121, 130, 130, 130, 133, 133, 133, 136, 136, 136, 154, 154, 154, 155, 157, 157, 157, 158, 158, 158, 159, 162, 194, 194, 194, 196, 196, 196, 201, 201, 201, 207, 207, 207, 212, 212, 212, 212, 212, 212, 217, 217, 222, 222, 222, 232, 251, 251, 251, 631, 631, 631, 659, 659, 659, 690, 690, 690, 702, 702, 704], "frequencies_at_zone_boundary_cm-1": {"L": [61, 61, 62, 62, 81, 81, 89, 89, 93, 93, 97, 98, 101, 102, 102, 107, 110, 114, 114, 120, 120, 122, 126, 126, 129, 129, 130, 131, 131, 135, 135, 137, 137, 144, 144, 150, 150, 154, 156, 158, 160, 160, 163, 163, 170, 174, 183, 191, 191, 193, 193, 196, 198, 200, 200, 205, 205, 209, 209, 213, 216, 216, 220, 222, 222, 224, 224, 226, 240, 242, 248, 248, 628, 648, 648, 667, 667, 667, 677, 677, 680, 696, 696, 696], "X": [67, 67, 74, 74, 76, 76, 90, 90, 92, 92, 101, 101, 102, 102, 104, 104, 108, 108, 117, 117, 123, 123, 125, 125, 127, 127, 128, 128, 131, 131, 141, 141, 146, 146, 147, 147, 151, 151, 160, 160, 160, 160, 162, 162, 173, 173, 180, 180, 184, 184, 193, 193, 198, 198, 199, 199, 210, 210, 211, 211, 222, 222, 222, 222, 223, 223, 224, 224, 241, 241, 247, 247, 640, 640, 663, 663, 669, 669, 676, 676, 679, 679, 696, 696]}, "dispersion_cm-1": {"(ζ, 0, 0)": {"ζ = 0": [0, 0, 0, 61, 61, 98, 98, 98, 99, 99, 99, 99, 99, 101, 101, 101, 104, 104, 112, 112, 112, 121, 121, 121, 130, 130, 130, 133, 133, 133, 136, 136, 136, 154, 154, 154, 155, 157, 157, 157, 158, 158, 158, 159, 162, 194, 194, 194, 196, 196, 196, 201, 201, 201, 207, 207, 207, 212, 212, 212, 212, 212, 212, 217, 217, 222, 222, 222, 232, 251, 251, 251, 631, 631, 631, 659, 659, 659, 690, 690, 690, 702, 702, 704], "ζ = 1/2*": [39, 39, 65, 70, 72, 88, 88, 92, 94, 94, 97, 100, 102, 102, 104, 105, 106, 106, 111, 111, 119, 123, 126, 126, 131, 131, 131, 132, 133, 133, 137, 137, 139, 149, 149, 152, 154, 156, 158, 158, 159, 160, 161, 161, 161, 184, 185, 189, 189, 195, 195, 199, 199, 200, 200, 205, 207, 207, 211, 211, 214, 218, 218, 220, 221, 223, 223, 225, 236, 247, 249, 249, 635, 635, 643, 660, 660, 664, 686, 686, 693, 693, 694, 700], "ζ = 1": [67, 67, 74, 74, 76, 76, 90, 90, 92, 92, 101, 101, 102, 102, 104, 104, 108, 108, 117, 117, 123, 123, 125, 125, 127, 127, 128, 128, 131, 131, 141, 141, 146, 146, 147, 147, 151, 151, 160, 160, 160, 160, 162, 162, 173, 173, 180, 180, 184, 184, 193, 193, 198, 198, 199, 199, 210, 210, 211, 211, 222, 222, 222, 222, 223, 223, 224, 224, 241, 241, 247, 247, 640, 640, 663, 663, 669, 669, 676, 676, 679, 679, 696, 696]}, "(ζ, ζ, 0)": {"ζ = 0": [0, 0, 0, 61, 61, 98, 98, 98, 99, 99, 99, 99, 99, 101, 101, 101, 104, 104, 112, 112, 112, 121, 121, 121, 130, 130, 130, 133, 133, 133, 136, 136, 136, 154, 154, 154, 155, 157, 157, 157, 158, 158, 158, 159, 162, 194, 194, 194, 196, 196, 196, 201, 201, 201, 207, 207, 207, 212, 212, 212, 212, 212, 212, 217, 217, 222, 222, 222, 232, 251, 251, 251, 631, 631, 631, 659, 659, 659, 690, 690, 690, 702, 702, 704], "ζ = 1/2*": [51, 55, 71, 75, 80, 80, 87, 90, 94, 94, 97, 99, 100, 101, 102, 105, 110, 111, 112, 116, 120, 122, 127, 127, 129, 129, 132, 132, 134, 134, 134, 138, 138, 144, 145, 151, 152, 155, 158, 158, 160, 161, 162, 162, 165, 178, 180, 191, 191, 191, 193, 195, 196, 199, 201, 205, 206, 209, 210, 211, 217, 219, 219, 221, 221, 224, 224, 226, 239, 245, 247, 248, 634, 640, 651, 657, 663, 672, 677, 687, 687, 691, 692, 696], "ζ = 1": [67, 67, 74, 74, 76, 76, 90, 90, 92, 92, 101, 101, 102, 102, 104, 104, 108, 108, 117, 117, 123, 123, 125, 125, 127, 127, 128, 128, 131, 131, 141, 141, 146, 146, 147, 147, 151, 151, 160, 160, 160, 160, 162, 162, 173, 173, 180, 180, 184, 184, 193, 193, 198, 198, 199, 199, 210, 210, 211, 211, 222, 222, 222, 222, 223, 223, 224, 224, 241, 241, 247, 247, 640, 640, 663, 663, 669, 669, 676, 676, 679, 679, 696, 696]}, "(ζ, ζ, ζ)": {"ζ = 0": [0, 0, 0, 61, 61, 98, 98, 98, 99, 99, 99, 99, 99, 101, 101, 101, 104, 104, 112, 112, 112, 121, 121, 121, 130, 130, 130, 133, 133, 133, 136, 136, 136, 154, 154, 154, 155, 157, 157, 157, 158, 158, 158, 159, 162, 194, 194, 194, 196, 196, 196, 201, 201, 201, 207, 207, 207, 212, 212, 212, 212, 212, 212, 217, 217, 222, 222, 222, 232, 251, 251, 251, 631, 631, 631, 659, 659, 659, 690, 690, 690, 702, 702, 704], "ζ = 1/4*": [33, 33, 63, 66, 66, 87, 87, 94, 94, 98, 98, 98, 99, 101, 101, 104, 106, 109, 109, 116, 116, 124, 124, 127, 130, 130, 131, 133, 133, 135, 136, 136, 137, 150, 150, 153, 154, 154, 157, 158, 159, 159, 161, 161, 163, 185, 189, 191, 191, 195, 195, 198, 202, 202, 203, 205, 205, 209, 209, 213, 214, 214, 216, 220, 220, 223, 223, 225, 236, 248, 249, 249, 630, 639, 639, 661, 661, 661, 687, 687, 688, 699, 699, 699], "ζ = 1/2": [61, 61, 62, 62, 81, 81, 89, 89, 93, 93, 97, 98, 101, 102, 102, 107, 110, 114, 114, 120, 120, 122, 126, 126, 129, 129, 130, 131, 131, 135, 135, 137, 137, 144, 144, 150, 150, 154, 156, 158, 160, 160, 163, 163, 170, 174, 183, 191, 191, 193, 193, 196, 198, 200, 200, 205, 205, 209, 209, 213, 216, 216, 220, 222, 222, 224, 224, 226, 240, 242, 248, 248, 628, 648, 648, 667, 667, 667, 677, 677, 680, 696, 696, 696]}}, "density_of_states": {"bin_width_cm-1": 40, "percent_of_modes": [0, 5, 19, 24, 15, 18, 4, 0, 0, 0, 0, 0, 0, 0, 0, 2, 7, 6]}, "mean_frequency_cm-1": 228, "mean_frequency_by_element_cm-1": {"Ta": 139, "Ni": 191, "C": 658}, "debye_temperature_of_the_mean_frequency_K": 437, "widest_gap_cm-1": 377, "branch_groups": [{"branches": 72, "range_cm-1": [0, 251], "kinetic_energy_percent": {"Ta": 66, "Ni": 33}}, {"branches": 12, "range_cm-1": [628, 704], "kinetic_energy_percent": {"C": 98}}], "zero_point_energy_meV_per_atom": 42.4, "vibrational_free_energy_meV_per_atom": {"50 K": 42, "100 K": 39, "200 K": 22, "298 K": -5, "600 K": -127, "1000 K": -347}, "vibrational_entropy_J_per_K_mol_atoms": {"50 K": 2.7, "100 K": 9.9, "200 K": 21.9, "298 K": 30.2, "600 K": 46.4, "1000 K": 58.8}, "isochoric_heat_capacity_J_per_K_mol_atoms": {"50 K": 6.3, "100 K": 14.4, "200 K": 19.8, "298 K": 21.9, "600 K": 24.0, "1000 K": 24.6}, "isochoric_specific_heat_at_298_K_J_per_g_K": 0.18, "mean_on_site_force_constant_N_per_m": {"Ta": 242, "Ni": 134, "C": 312}, "rms_displacement_along_one_axis_at_298_K_Å": {"Ta": 0.058, "Ni": 0.071, "C": 0.06}, "rms_displacement_along_one_axis_at_0_K_Å": {"Ta": 0.028, "Ni": 0.041, "C": 0.048}}, "structure": {"origin_choice": 2, "cell": {"a": 11.615}, "sites": [["Ta", "16c", 0, 0, 0], ["Ta", "48f", 0.4418, 0.125, 0.125], ["Ni", "32e", 0.2051, 0.2051, 0.2051], ["C", "16d", 0.5, 0.5, 0.5]], "relaxed_in": "r²SCAN", "starting_structure": "a calculated one from the Materials Project"}, "ground_state": {"method": "r²SCAN", "program": "dft", "energy_above_hull_meV_per_atom": 0, "magnetic_order": "none"}, "notes_on_the_results": {"notes": ["The zone's boundary is listed only where a wave doubles the cell. The softest mode there has 79% of its kinetic energy on Ta and 20% on Ni, and moves the atoms mostly across the wavevector. Ta moves furthest."]}, "run_times": {"this_property": ["r²SCAN single point (28 atoms, 6×6×6 k-mesh): 51 s on 4 vCPUs (Intel Xeon).", "r²SCAN single point, 25 runs: from 79 s (28 atoms, 6×6×6 k-mesh) to 6.7 min (56 atoms, 108 k-points) on 16 vCPUs, summing to 85 min.", "phonopy, phonon spectrum and thermal properties from given force constants (28 atoms): 2 s on 4 vCPUs (AMD EPYC).", "phonopy, phonon density of states from given force constants (28 atoms): 2 s on 4 vCPUs (AMD EPYC).", "phonopy, phonon dispersion from given force constants (28 atoms): 1 s on 4 vCPUs (AMD EPYC).", "Together these used 23 vCPU-hours."]}}